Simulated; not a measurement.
{"formula": "Gd3NiPdAgIn3", "space_group": "P-6", "property": "orbital make-up of the electronic states", "method": {"name": "r²SCAN, with Löwdin's projections of the states", "program": "our DFT code", "known_error": "In our tests on 61 crystals, our DFT code and VASP agreed within 0.05 eV on a centre and 1 point on a share nine times in ten, but another choice of orbitals often changes a share by 10 to 60% of itself, and typically moves a centre by 0.1 eV, or by 0.3 for an early metal's d and 0.7 for a metal's p."}, "notes": ["Our DFT code projects the states on free atoms' orbitals, made orthogonal by Löwdin's method, and our own script averages over energy, so counts and shares are approximate.", "A shell's centre is the mean energy of the middle 80% of its filled states, over all its element's atoms, and its marks are the means around their 10% and 90% points. Its count includes its share of the bonds, so a formally empty shell has one too.", "r²SCAN puts Gd's filled 4f states about 3 eV too high, and its empty ones too low.", "Energies are from the Fermi level, and states are counted down to −12 eV, or −17 for Gd 5d, In 5s and In 5p. A shell may have gaps between its marks, so its centre is a mean and needn't be a level. Weight in a distant band can pull a mark far out, and the centre too.", "Densities of states are of both spins, and are converged to about 5%, except beside narrow peaks and in dips. Those at the Fermi level are averaged over about 0.1 eV, so beside a steep edge they take in its tail.", "The rest of the states lies in shells that aren't named, such as most elements' outer s, or in no orbital, as between the atoms. Most metals' empty p shells aren't projected on, so their neighbours' counts and shares take in part of that weight.", "The d shell of Gd is wide enough to take in part of the neighbours' states, so its weight in the filled states and at the Fermi level can be too high.", "These states are calculated without spin–orbit coupling, which would split Gd 4f and In 5p.", "The remaining notes are on the crystal's structure and ground state.", "r²SCAN can choose the wrong magnetic order in a metal."], "structure": {"cell": {"a": 7.673, "c": 3.892}, "sites": [["Gd", "3j", 0.0129, 0.4109, 0], ["Ni", "1a", 0, 0, 0], ["Pd", "1d", "1/3", "2/3", 0.5], ["Ag", "1f", "2/3", "1/3", 0.5], ["In", "3k", 0.2451, 0.2431, 0.5]], "relaxed_in": "r²SCAN", "starting_structure": "a calculated one from the Open Quantum Materials Database"}, "values": {"filled_shells": {"Gd 5d": {"electrons_per_atom": 2.1, "centre_eV": -2.25, "lower_mark_eV": -5.7, "upper_mark_eV": -0.3}, "Gd 4f": {"electrons_per_atom": 7.0, "centre_eV": -5.55, "lower_mark_eV": -5.7, "upper_mark_eV": -5.4}, "Ni 3d": {"electrons_per_atom": 8.9, "centre_eV": -1.58, "lower_mark_eV": -2.4, "upper_mark_eV": -0.8}, "Pd 4d": {"electrons_per_atom": 9.2, "centre_eV": -3.51, "lower_mark_eV": -4.1, "upper_mark_eV": -2.7}, "Ag 4d": {"electrons_per_atom": 9.7, "centre_eV": -5.4, "lower_mark_eV": -5.9, "upper_mark_eV": -4.8}, "In 5s": {"electrons_per_atom": 1.2, "centre_eV": -5.75, "lower_mark_eV": -7.9, "upper_mark_eV": -2.2}, "In 5p": {"electrons_per_atom": 2.3, "centre_eV": -2.39, "lower_mark_eV": -5.7, "upper_mark_eV": -0.4}}, "states_at_the_fermi_level_per_eV_per_atom": 0.68, "mean_states_per_eV_per_atom_in_ranges_from_the_fermi_level": {"−1.5 to 0 eV": 0.76, "−0.3 to 0 eV": 0.63, "0 to 0.3 eV": 0.58, "0 to 1.5 eV": 0.73}, "shares_at_the_fermi_level_percent": {"Gd 5d": 42, "In 5p": 30, "Ni 3d": 10, "Gd 4f": 3, "Pd 4d": 2, "In 5s": 1, "Ag 4d": 1, "the rest": 10}, "states_at_the_fermi_level_per_eV_per_atom_of_its_element": {"Gd 5d": 0.85, "Gd 4f": 0.063, "Ni 3d": 0.64, "Pd 4d": 0.14, "Ag 4d": 0.053, "In 5s": 0.027, "In 5p": 0.61}}, "ground_state": {"method": "r²SCAN", "program": "our DFT code", "energy_above_hull_meV_per_atom": 0, "magnetic_order": "ferromagnetic"}, "notes_on_the_results": {"notes": ["Within 1.5 eV of the Fermi level the density of states, per eV and atom and averaged over about 0.1 eV, is highest (5.51) at the upper end of that range. Within 1.5 eV of the Fermi level it is lowest (0.39) at +0.65 eV."]}, "run_times": {"this_property": ["Our DFT code, r²SCAN single point with density of states, 2 runs (9 atoms, 1,700-point k-mesh for the density of states, spin-polarised): 2.8 min (324 k-points) and 3.8 min (896 k-points) on 16 vCPUs (Intel Xeon)."]}}